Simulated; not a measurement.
{"formula": "Bi3In4S10", "space_group": "P-1", "property": "point defect", "of": {"defect": "interstitial H"}, "method": {"name": "r²SCAN supercell at one k-point, searched from several starting structures in PBEsol, corrected for its size, and set against HSE06's band edges", "program": "VASP 6.6.1, with our DFT code for the band edges and the permittivity, and pydefect 0.10.1 for the correction", "known_error": "Hydrogen's levels were 0.07 eV from measured ones on average in eight semiconductors; formation energies were 0.5 eV off for Schottky and Frenkel pairs, nearly all in halides, and a like calculation of neutral oxygen vacancies was 0.8 eV off."}, "notes": ["Charges from +1 to −1 were calculated, in a supercell of 136 atoms whose images lie 14.0 Å apart. There, at one mean-value k-point, away from Γ, VASP relaxed 13 defect structures with PBEsol, and then, with r²SCAN, the best at each charge that the defect held. A relaxation stops, often at its first step in the second functional, once it is predicted to gain under 4 meV more in the first or 8 meV in the second, and that gain is counted. One that runs out of steps may have up to 50 meV left. The size correction (after Kumagai and Oba) uses a static permittivity of 32 to 62 by axis.", "H₂ is taken as no richer than at 1000 K and 1 bar, and all else is at 0 K. Steam and hydrogen's other gaseous compounds are counted only as solids at 0 K, so in a crystal that hydrogen reduces easily the true formation energy is higher.", "Only its likeliest places were calculated, so a lower one may have been missed. Only the nearest neighbours are listed, so longer bonds may be left out.", "The remaining notes are on the crystal's structure and ground state.", "Without spin–orbit coupling, the gap in r²SCAN of a compound of Pb, Bi or Po can be far wider than the real one, as it is in PbTe and Bi₂Te₃.", "With spin–orbit coupling a gap in r²SCAN is usually too narrow, so it needn't be nearer the real one than the gap without."], "caution": "The crystal's structure or ground state is in some doubt; see the notes after the results.", "structure": {"cell": {"a": 7.705, "b": 11.677, "c": 17.923, "alpha": 82.18, "beta": 89.96, "gamma": 89.96}, "sites": [["Bi", "2i", 0.0764, 0.247, 0.1163], ["Bi", "2i", 0.1242, 0.4443, 0.8117], ["Bi", "2i", 0.1271, 0.3099, 0.3659], ["Bi", "2i", 0.3276, 0.751, 0.8837], ["Bi", "2i", 0.3748, 0.5397, 0.1894], ["Bi", "2i", 0.3763, 0.6893, 0.6342], ["In", "2i", 0.1254, 0.0892, 0.7618], ["In", "2i", 0.125, 0.4026, 0.5798], ["In", "2i", 0.1248, 0.957, 0.4153], ["In", "2i", 0.1286, 0.8754, 0.0598], ["In", "2i", 0.3745, 0.0435, 0.5842], ["In", "2i", 0.375, 0.5993, 0.4199], ["In", "2i", 0.3759, 0.9161, 0.2372], ["In", "2i", 0.3786, 0.1277, 0.9457], ["S", "2i", 0.1198, 0.2622, 0.9715], ["S", "2i", 0.1198, 0.4789, 0.1022], ["S", "2i", 0.1225, 0.0453, 0.2725], ["S", "2i", 0.1244, 0.6678, 0.7405], ["S", "2i", 0.1252, 0.1859, 0.6188], ["S", "2i", 0.125, 0.6173, 0.5235], ["S", "2i", 0.1253, 0.8974, 0.5603], ["S", "2i", 0.1249, 0.9797, 0.9133], ["S", "2i", 0.1261, 0.7807, 0.1971], ["S", "2i", 0.1268, 0.543, 0.3305], ["S", "2i", 0.3686, 0.5193, 0.8976], ["S", "2i", 0.3702, 0.7327, 0.0278], ["S", "2i", 0.3723, 0.9556, 0.7275], ["S", "2i", 0.3753, 0.1028, 0.4391], ["S", "2i", 0.3747, 0.2196, 0.8069], ["S", "2i", 0.3753, 0.3836, 0.4767], ["S", "2i", 0.3765, 0.0178, 0.0863], ["S", "2i", 0.3756, 0.3215, 0.257], ["S", "2i", 0.3763, 0.4563, 0.67], ["S", "2i", 0.3756, 0.8163, 0.3804]], "relaxed_in": "r²SCAN", "starting_structure": "a calculated one from the Materials Project"}, "values": {"host_band_gap_eV": 1.58, "stable_charges": [1, -1], "transition_levels": [{"charges": "+1/-1", "above_valence_band_eV": 1.31, "below_conduction_band_eV": 0.27}], "formation_energy_with_fermi_level_at_valence_band_top_eV": {"+1": 0.11, "0": 1.62, "-1": 2.72}, "formation_energy_with_fermi_level_in_mid_gap_eV": 0.9, "growth_for_these_energies": {"favours_the_defect": "most", "chemical_potentials_from_elements_at_0_K_eV": {"H": -0.71}, "in_equilibrium_with": ["H₂ gas at 1000 K and 1 bar"]}, "capture_of_a_carrier": {"charge_before": -1, "captures": "hole", "zero_phonon_line_eV": 1.1, "relaxation_energy_eV": 0.36, "mean_phonon_energy_meV": 26, "huang_rhys_factor": null, "classical_barrier_to_nonradiative_capture_eV": 0.39, "emission_peak_if_radiative_eV": 0.75, "emission_width_at_300_K_eV": 0.33}}, "ground_state": {"method": "r²SCAN", "program": "our DFT code", "energy_above_hull_meV_per_atom": 9, "magnetic_order": "none"}, "notes_on_the_results": {"notes": ["Aligned by the mean electrostatic potential, HSE06's valence-band top lies 0.24 eV below r²SCAN's, and its conduction-band bottom 0.06 eV above r²SCAN's, whose gap is 1.27 eV with the supercell's settings. These values leave out spin–orbit coupling, which narrows the ground state's gap by 0.28 eV. Unless it is said below, a deep level stays put while those edges move, so its depth changes by that edge's shift.", "The level (+1/−1) takes more than one electron at once (negative U), and there the charge 0 lies 0.21 eV higher.", "At a charge of +1, it has 1 S at 1.35 Å. At a charge of −1, it has 2 Bi at 2.11 Å.", "At a charge of −1 the defect can capture a hole from the valence-band top, which frees 1.10 eV. The atoms then move, by 9.0 amu^½ Å in mass-weighted distance, and give 0.36 eV to phonons, so the emission peaks at 0.75 eV. Of that relaxation, 0.09 eV is the correction for the cell's size, mostly for the ions' polarisation beyond it. The motion and its forces are only those within the cell. By the forces that set off that motion, the phonons' mean energy is 26 meV, and so the Huang–Rhys factor is 14. That makes the band 0.22 eV wide at half its height in the cold, and 0.33 eV at 300 K. The two states' parabolas cross 0.39 eV up, which is the classical barrier to capture without light. Any error in HSE06's gap passes into these energies. This capture is at the level (0/−1), 1.10 eV above the valence-band top and 0.48 eV below the conduction-band bottom. That isn't among the levels above, since the state at a charge of 0 misses being stable by 0.21 eV where it comes nearest. In that state, with one unpaired electron and 59% of the atoms' spin on one Bi, it has 1 Bi at 1.88 Å. Stiff modes rule the phonons' mean energy, and far softer ones the atoms' motion, so that Huang–Rhys factor can't be trusted. In our tests in GaN, this method's emission peaks were 0.15 to 0.9 eV too low.", "The remaining notes are on the crystal's structure and ground state.", "The crystal's relaxation began in space group P1 with 68 atoms in the primitive cell, and ended within 0.03 Å of the higher symmetry of space group P-1.", "The ground state's band edges weren't searched for again with spin–orbit coupling, so its gap with that may be too wide."]}, "run_times": {"this_property": ["Our DFT code, r²SCAN single point, 2 runs (68 atoms): 26 s (8 k-points) and 80 s (30 k-points) on 16 vCPUs (Intel Xeon).", "Our DFT code, HSE06 single point with band energies (68 atoms, 4 k-points, bands at 3 k-points): 3.8 h on 32 vCPUs (Intel Xeon).", "Our DFT code, r²SCAN single point with band energies (68 atoms, 18 k-points, bands at 4 k-points): 94 s on 16 vCPUs (Intel Xeon).", "Our DFT code, r²SCAN DFPT Γ-point phonons, permittivity and Born charges with their ground state (68 atoms, 12 k-points, further k-points of its own for the field's response): 79 min on 16 vCPUs (Intel Xeon).", "pydefect, finite-size charge corrections, 17 runs: 2 to 3 s each on 4 vCPUs, summing to 36 s.", "Its runs, timed or not, include those on the perfect crystal, and any on an element, but not those behind its hull of competing phases."]}}